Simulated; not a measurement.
{"formula": "BaCaNi3", "space_group": "P3m1", "property": "orbital make-up of the electronic states", "method": {"name": "r²SCAN+rVV10, with Löwdin's projections of the states", "program": "our DFT code", "known_error": "In our tests on 61 crystals, our DFT code and VASP agreed within 0.05 eV on a centre and 1 point on a share nine times in ten, but another choice of orbitals often changes a share by 10 to 60% of itself, and typically moves a centre by 0.1 eV, or by 0.3 for an early metal's d and 0.7 for a metal's p."}, "notes": ["Our DFT code projects the states on free atoms' orbitals, made orthogonal by Löwdin's method, and our own script averages over energy, so counts and shares are approximate.", "A shell's centre is the mean energy of the middle 80% of its filled states, over all its element's atoms, and its marks are the means around their 10% and 90% points. Its count includes its share of the bonds, so a formally empty shell has one too.", "Energies are from the Fermi level, and states are counted down to −12 eV, or −17 for Ba 5p. A shell may have gaps between its marks, so its centre is a mean and needn't be a level. Weight in a distant band can pull a mark far out, and the centre too.", "Densities of states are of both spins, and are converged to about 5%, except beside narrow peaks and in dips. Those at the Fermi level are averaged over about 0.1 eV, so beside a steep edge they take in its tail.", "The rest of the states lies in shells that aren't named, such as most elements' outer s, or in no orbital, as between the atoms. Most metals' empty p shells aren't projected on, so their neighbours' counts and shares take in part of that weight.", "The empty d shells of Ba and Ca are projected on for the shares, and not for the counts.", "The d shells of Ba and Ca are wide enough to take in part of the neighbours' states, so their weight at the Fermi level can be too high.", "These states are calculated without spin–orbit coupling, which would split Ba 5p."], "caution": "The crystal's structure or ground state is in some doubt; see the notes after the results.", "structure": {"cell": {"a": 4.056, "c": 8.593}, "sites": [["Ba", "1a", 0, 0, 0], ["Ca", "1b", "1/3", "2/3", 0.4506], ["Ni", "1a", 0, 0, 0.6734], ["Ni", "1b", "1/3", "2/3", 0.7528], ["Ni", "1c", "2/3", "1/3", 0.7037]], "relaxed_in": "r²SCAN+rVV10", "starting_structure": "a calculated one from the Open Quantum Materials Database"}, "values": {"filled_shells": {"Ba 5p": {"electrons_per_atom": 6.0, "centre_eV": -14.09, "lower_mark_eV": -14.5, "upper_mark_eV": -13.8}, "Ni 3d": {"electrons_per_atom": 9.0, "centre_eV": -1.81, "lower_mark_eV": -3.3, "upper_mark_eV": -0.6}}, "states_at_the_fermi_level_per_eV_per_atom": 0.64, "mean_states_per_eV_per_atom_in_ranges_from_the_fermi_level": {"−1.5 to 0 eV": 1.64, "−0.3 to 0 eV": 0.75, "0 to 0.3 eV": 0.71, "0 to 1.5 eV": 0.84}, "shares_at_the_fermi_level_percent": {"Ni 3d": 59, "Ba 5d": 15, "Ca 3d": 7, "the rest": 19}, "states_at_the_fermi_level_per_eV_per_atom_of_its_element": {"Ba 5d": 0.47, "Ca 3d": 0.23, "Ni 3d": 0.63}}, "ground_state": {"method": "r²SCAN+rVV10", "program": "our DFT code", "energy_above_hull_meV_per_atom": 62, "magnetic_order": "ferromagnetic", "kind_of_order_is_decided_in_this_method": false}, "notes_on_the_results": {"notes": ["Within 1.5 eV of the Fermi level the density of states, per eV and atom and averaged over about 0.1 eV, is highest (2.70) at −0.80 eV. It stays above half of that from −0.97 to −0.38 eV. Within 1.5 eV of the Fermi level it is lowest (0.63) at −0.05 eV.", "The remaining notes are on the crystal's structure and ground state.", "The magnetic order is undecided, since the lowest states are too close to rank with confidence. DFT often gives a metal weak moments that the real one lacks, so this one's may not be real."]}, "run_times": {"this_property": ["Our DFT code, r²SCAN+rVV10 single point with density of states, 2 runs (5 atoms, 400 k-points, 2,888-point k-mesh for the density of states, spin-polarised): 61 s each on 16 vCPUs (AMD EPYC).", "Of these, the runs added for the analysis of the shells (methods run: r²SCAN+rVV10) used 16 vCPU-minutes.", "Of these, the runs added for the analysis of the Fermi level (methods run: r²SCAN+rVV10) used 16 vCPU-minutes.", "A calculation may also rest on runs that weren't added for it."]}}